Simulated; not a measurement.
{"material": "amorphous Ge₄₆As₁₇Te₂₄Se₁₃", "nominal_atomic_percent": {"As": 17.0, "Ge": 46.0, "Se": 13.0, "Te": 24.0}, "how_its_cells_were_made": "A learned potential (a NEP) cooled 6 melts of about 100 atoms (starting temperature 1200 K) at 0.7 K/ps, under 0.3 GPa, and another, PET-MAD, annealed them. VASP, in r²SCAN+rVV10 without spin, then relaxed each glass's atoms and volume at 0 K. The melts were cooled under a load, which was chosen to bring six trial glasses near their measured densities. So fast a quench leaves more disorder than a real glass has, and the composition may really crystallise or unmix.", "cell": "Number 2 of 6. One cell's values scatter about the glass's.", "atoms_in_the_cell": {"As": 18, "Ge": 47, "Se": 13, "Te": 24}, "structure": {"method": "A learned potential's quench, last relaxed in r²SCAN+rVV10 by our DFT code.", "cubic_cell_side_angstrom": 14.184, "positions_angstrom": {"As": [[12.12, 9.24, 7.2], [2.53, 12.56, 1.68], [9.6, 2.26, 10.59], [3.43, 2.37, 8.98], [11.48, 5.87, 1.35], [9.36, 6.95, 2.09], [10.7, 2.05, 1.71], [7.3, 3.94, 0.97], [9.14, 0.68, 8.7], [10.75, 4.14, 2.99], [8.54, 1.21, 12.55], [1.54, 3.63, 4.98], [8.03, 13.17, 10.12], [8.34, 4.85, 3.03], [12.72, 3.74, 12.57], [12.35, 13.67, 12.24], [5.6, 5.76, 8.83], [1.85, 0.27, 0.28]], "Ge": [[1.27, 8.32, 12.37], [5.34, 1.31, 10.1], [13.35, 11.37, 7.1], [10.7, 4.82, 13.43], [4.39, 9.63, 5.47], [1.91, 9.81, 8.82], [4.42, 14.1, 12.04], [7.78, 9.4, 11.05], [3.17, 8.84, 1.43], [1.84, 1.64, 2.32], [0.57, 11.74, 3.07], [3.92, 4.55, 10.36], [3.01, 10.84, 14.18], [10.35, 8.22, 4.1], [3.61, 12.05, 5.93], [6.61, 4.02, 7.42], [13.59, 0.14, 0.14], [3.08, 7.29, 5.42], [4.13, 2.04, 13.44], [6.5, 1.86, 2.13], [9.95, 6.77, 12.16], [9.45, 11.12, 10.21], [11.72, 10.79, 11.4], [8.95, 7.11, 6.01], [3.75, 10.12, 10.59], [6.51, 0.45, 5.97], [3.12, 3.82, 6.89], [8.68, 7.77, 8.43], [4.09, 2.55, 1.81], [6.42, 12.2, 8.45], [4.98, 12.41, 2.77], [1.66, 1.67, 10.52], [12.82, 2.44, 0.45], [1.96, 5.74, 3.64], [4.65, 11.6, 12.43], [13.7, 4.22, 6.26], [12.37, 8.94, 9.72], [13.62, 1.88, 9.46], [8.24, 8.77, 0.38], [14.17, 1.58, 4.01], [9.27, 2.97, 14.13], [6.91, 1.65, 8.18], [1.05, 12.03, 5.55], [6.4, 9.16, 4.04], [1.02, 7.49, 1.77], [11.92, 1.78, 11.27], [13.11, 0.7, 7.31]], "Se": [[6.9, 10.94, 12.87], [0.49, 7.98, 10.08], [0.28, 6.68, 13.72], [0.99, 0.24, 6.12], [0.26, 3.54, 1.81], [2.71, 9.66, 3.69], [6.65, 7.14, 5.31], [2.16, 13.67, 11.32], [11.64, 13.05, 7.03], [5.13, 3.65, 5.58], [0.94, 10.62, 12.93], [7.28, 12.37, 6.22], [3.4, 6.16, 7.8]], "Te": [[9.69, 10.21, 7.71], [11.79, 2.45, 5.95], [10.98, 8.91, 13.28], [1.85, 3.2, 12.65], [8.15, 1.42, 4.18], [14.08, 4.38, 8.84], [0.58, 7.82, 6.42], [12.77, 13.41, 2.48], [12.78, 6.33, 5.07], [7.4, 6.77, 12.75], [0.25, 11.83, 9.38], [9.05, 4.54, 6.74], [5.95, 9.64, 9.07], [3.89, 12.88, 8.44], [10.06, 13.4, 13.46], [3.82, 7.89, 12.1], [4.24, 0.21, 4.55], [6.45, 13.73, 0.9], [8.69, 10.28, 3.55], [13.52, 9.61, 2.24], [5.68, 8.16, 1.66], [10.9, 6.65, 9.66], [4.07, 5.1, 2.15], [5.98, 3.3, 11.84]]}}, "density": {"method": "The volume that VASP's r²SCAN+rVV10 gave after the learned potential's quench.", "known_error": "It was about 4% under the measured density in 32 chalcogenide glasses and films.", "g_per_cm3": 5.15}, "thermal_conductivity": {"method": "Calculated by the harmonic theory of Allen and Feldman, in r²SCAN+rVV10 without spin, by our plane-wave PAW DFT code. That relaxed the cell's atoms again at its volume, to 0.003 eV/Å, and found its force constants by perturbation theory, at 300 eV and Γ. They were interpolated to 4×4×4 wavevectors, with the long-ranged forces of the Born charges. A mode's diffusivity sums its couplings to the others by the heat flux, and we gave that sum's delta function a Gaussian's standard deviation of 0.41 meV, which is four spacings of the lower half of the modes. The modes have Bose–Einstein statistics, and the structure is frozen at every temperature. Anharmonicity, the long free paths of sound waves, any electrons' heat and a film's interfaces are left out.", "known_error": "It usually reads low, and it failed its check on changes. For about 35 chalcogenide glasses and films at room temperature, it gave a median of about 0.75 of the measured value, and 0.6 to 1.15 for eight in ten. Most bulk selenides read about 0.7, as did Ge₂Sb₂Te₅, the best-measured film, while one laboratory's films and two Te-rich glasses mostly read high. It followed the changes among bulk Ge–Ga–Se glasses, but among like tellurides it did worse than assuming none. Other temperatures are unchecked, and many such glasses soften or crystallise below 600 K.", "at_300_k_w_per_m_k": 0.181, "along_x_y_and_z_at_300_k_w_per_m_k": [0.171, 0.167, 0.206], "by_temperature_w_per_m_k": {"100 K": 0.163, "150 K": 0.173, "200 K": 0.178, "250 K": 0.18, "300 K": 0.181, "400 K": 0.183, "500 K": 0.183, "600 K": 0.184}}, "dielectric_response": {"method": "Perturbation theory in r²SCAN+rVV10 by our DFT code, on one shifted k-point, with the ions' part from the harmonic modes at Γ. One soft mode can dominate that part in a cell.", "known_error": "These weren't checked against measurements, and defect levels in a quenched cell's gap can inflate them. In 99 chalcogenide cells the electronic constant was a median 6% above that of a method in VASP, and the static one 9%. In this cell, the program warned that the k-points may be too few for this response.", "electronic_dielectric_constant": 20.6, "static_dielectric_constant": 35.1, "mean_born_charges_e": {"As": -0.43, "Ge": 1.59, "Se": -2.08, "Te": -1.66}}, "run_times": ["r²SCAN+rVV10 relaxation, perturbation theory with a field and Allen–Feldman sums in our DFT code (102 atoms): 937 s on 16 vCPUs (AMD EPYC)."]}